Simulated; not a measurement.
{"fragment": "Al(C2H5)3", "formula": "AlC6H15", "covered_by": "Cl*, 4 in the cell, or 4.4 a nm²", "face": "CoAl(110)", "about": "Part of a network of reactions for the thermal atomic layer deposition of CoAl on itself. The slab was cut from the crystal at rev-vdW-DF2's lattice (a = 2.839 Å), and is 6.2 Å thick, with its lowest 50% of atoms held and Al and Co outermost. It's the face that NiAl and RhAl have lowest in rev-vdW-DF2, and its surface energy is 5% above that of CoAl's own lowest, (210), at the middle of the film's range of chemical potentials. In rev-vdW-DF2's tests of this slab with Cl, CO and an adatom, a finer k-mesh than the energies' moved an energy of adsorption by up to 0.02 eV (0.8%), a wider cell (where the site was the same) by 0.006 eV (0.3%), and more held layers by 0.04 eV (1.9%), where the percentages are of those energies' mean size. The clean slab has no moment in rev-vdW-DF2, but r²SCAN+rVV10 has a magnetic state that is 41 meV an atom lower, which isn't used.", "method": "Plane-wave PAW DFT in our DFT code. rev-vdW-DF2 made the structures and vibrations, from starts that learned potentials proposed, and r²SCAN+rVV10, optB88-vdW and RPBE are single points on those structures. optB88-vdW is close kin to rev-vdW-DF2, so their agreement shows little. RPBE has no dispersion, so it binds large fragments too weakly, to the slab and to each other. A star marks what is adsorbed. Energies are electronic, with no zero-point energy unless they say so. PET-MAD ran with D3 dispersion. The slab is Al32Co32, with its lowest 32 atoms held, in a cell of 0.91 nm² by 25 Å, with a dipole correction. Its k-mesh is 2×2 shifted for structures and 3×3 shifted for energies, which are extrapolated from a Gaussian smearing of 0.2 eV. Each energy had a search for lower electronic states. rev-vdW-DF2's also tested for a magnet, and the other methods have spin only where it found one. In a bond or a structure the slab's atoms are marked (s) and the layer's (l), and z is from the slab's highest atom under the layer alone. Atoms count as bonded within 1.22 times the sum of their covalent radii plus 0.1 Å, and hollows of different stacking aren't told apart. Wavenumbers are with the slab held still, so by the reduced mass the stretch of a bond to one of its atoms is too low, by up to about half where that atom is much the lighter. The layer is held still too, so the stretch of a heavy atom's bond to one of its light atoms can be several times too low. The layer's copies are spectators, and whatever the equation names is added to them. Every structure has that same count, which stay whole on the slab but are arranged anew, and its energy is taken against the layer alone, as its own search arranged it, which needn't be the lowest way. What is added can squeeze the spectators into the rest of a small cell, which can cost more than on a wide face at this coverage. Only a metal atom that is added, bare or in a complex, may bond to spectators, and not if one of its ligands is their like. Any other bond to one counts as another species, and so as another step. Whether such a layer would form, or last at a process's temperature, isn't tested here.", "the_layer_alone_in_rev-vdW-DF2": {"copies_by_their_bonds": {"Cl to 1 Al and 2 Co": 4}}, "known_errors": ["Against 9 binding energies of H, O and small molecules on Ru, Rh and Ir, derived from measurements, the mean absolute error was 0.33 eV (29% of the mean size) in rev-vdW-DF2, 0.49 (43%) in r²SCAN+rVV10, 0.33 (29%) in optB88-vdW and 0.29 (25%) in RPBE. In rev-vdW-DF2, all of them were too strong. RPBE's error is mostly that of NH₃ and two alkanes, which it binds too weakly or not at all. In rev-vdW-DF2, 7 differences between them of over 0.2 eV (0.61 on average) were 25% off, and 100% had the right sign. So rev-vdW-DF2 missed our pass mark (0.2 eV and 25%, with differences under 50% off and 85% right in sign). Trends between faces are barely tested. No measured case had a halogen, a precursor or a large ligand, or was on Mo or a compound.", "In all 26 whole reactions that were checked against tabulated enthalpies (of metal halides, carbonyls and RuO₄), all four methods put the way from the gaseous precursor to the film too far uphill, by a mean 1.6 to 1.9 eV a molecule (47% to 57% of the mean size). Their spread doesn't show this error, and how it's shared among the steps is unknown.", "That check is of clean faces. Among spectators only two values were checked, water's binding among O on Ru and CO's barrier to burning among O on Rh (with 0.44 of a layer, against the measured 0.5), and the mean absolute error was 0.18 eV (20% of the mean size) in rev-vdW-DF2, 0.33 (37%) in r²SCAN+rVV10, 0.18 (21%) in optB88-vdW and 0.27 (30%) in RPBE. These are too few for a pass.", "A lower arrangement may exist. A fragment that is no step's reactant has seldom had such a start.", "Of 161 random states and tops on covered faces, a search twice as long from another seed found one lower by over 0.1 eV for 29 (18%), by 1.12 eV at most, and only a higher one for 25. It found one for 1 of the 2 that had none.", "In 14 random cases with no spin in the narrower cells, VASP's r²SCAN+rVV10 gave the saddles' heights over their two ends within 0.008 eV of this program's on average (1.0% of their mean size), and 0.04 eV at worst."], "search": "The learned potential PET-MAD relaxed 56 starts, and then 32 changes to the lowest. The starts brought the free molecule down onto the layer or into a hole in it, or took its poses from the clean face, so a lower form may lie behind a barrier. One more had DFT's state on the clean face, held while the spectators settled. Some were set aside, as it broke up (16 starts). Another learned potential relaxed the lowest again. DFT relaxed 7 of the proposed structures.", "reaction": "Al(C2H5)3(g) → Al(C2H5)3*", "its_energy_eV": {"covered": {"rev-vdW-DF2": -0.98, "r²SCAN+rVV10": -0.97, "optB88-vdW": -1.08, "RPBE": 0.9, "range": "1.98 eV, 202% of their mean size (0.11 eV without RPBE)", "signs": "differ, but only by RPBE's"}, "clean": {"rev-vdW-DF2": -1.7, "r²SCAN+rVV10": -1.89, "optB88-vdW": -1.68, "RPBE": -0.24}}, "rise_from_the_clean_face_eV": {"rev-vdW-DF2": 0.72, "r²SCAN+rVV10": 0.92, "optB88-vdW": 0.6, "RPBE": 1.14, "range": "0.54 eV, 64% of their mean size (0.32 eV without RPBE)", "signs": "agree"}, "entrance": "PET-MAD pressed the molecule through the layer onto the slab and lifted it off in several ways, and DFT relaxed only the highest point of the lowest one or two, with the height of its centre held and springs that keep its bonds from stretching far, which can raise it. A point whose layer then moved by over 0.8 Å is passed over, so the easiest way in may be lower. It lay 3.3 Å from the slab, and at -0.35 eV against the free molecule in rev-vdW-DF2. So no clear barrier over the gas was seen, but the potential may hide one further in.", "in_rev-vdW-DF2": {"bonded": "Al to 2 Al and 2 Co; C to 1 Co", "bonded_on_the_clean_face": "Al to 2 Al and 2 Co; C to 1 Co", "bonds_to_the_slab_Å": {"Al1–Co(s)": [2.44, 2.77], "Al1–Al(s)": [2.91, 3.0], "C2–Co(s)": [2.1]}, "own_bonds_Å": {"Al1–C2": 2.46, "Al1–H4": 1.96, "C2–C5": 1.53, "Al1–C9": 2.01, "C9–C12": 1.53, "Al1–C16": 2.01, "C16–C19": 1.54}, "bader_charge_e": 0.26, "bader_charges_e": {"Al1": 2.04, "C2": -0.31, "C5": 0.0, "C9": -0.63, "C12": 0.03, "C16": -0.63, "C19": 0.03}, "work_function_eV": {"the_layer_alone": 4.84, "with_it": 4.84}, "wavenumbers_cm-1": "29 51 72 86 100 118 134 142 158 169 184 212 226 231 240 251 274 312 381 514 547 580 620 625 880 893 901 925 931 949 967 975 980 1142 1151 1167 1198 1205 1214 1348 1355 1357 1387 1388 1420 1428 1433 1440 1442 1450 1462 2764 2876 2896 2906 2908 2915 2938 2941 2948 2962 2969 2973 2981 2994 3025", "to_the_nearest_spectators_Å": ["H17–Cl(l) 2.58", "H3–Cl(l) 2.62", "H7–Cl(l) 2.78"], "structure_Å": "Al1 0.00 0.00 2.13; C2 -1.45 -1.99 2.19; H3 -2.53 -2.18 2.28; H4 -1.41 -1.12 2.90; C5 -0.72 -3.16 2.85; H6 -0.94 -3.20 3.93; H7 0.37 -3.12 2.74; H8 -1.07 -4.13 2.44; C9 1.54 -0.76 3.18; H10 1.09 -1.23 4.08; H11 2.13 -1.56 2.69; C12 2.47 0.38 3.61; H13 1.93 1.15 4.19; H14 3.31 0.03 4.23; H15 2.92 0.90 2.74; C16 -0.98 1.26 3.35; H17 -1.87 1.71 2.89; H18 -0.27 2.09 3.47; C19 -1.34 0.69 4.73; H20 -1.73 1.47 5.41; H21 -2.13 -0.08 4.66; H22 -0.48 0.22 5.23; Al(s) -1.93 0.75 -0.04; Al(s) 1.31 -1.53 0.03; Co(s) 0.45 0.75 -0.14; Co(s) -1.16 -1.56 0.16; Cl(l) -4.12 2.27 1.75; Cl(l) -5.00 -1.40 1.90; Cl(l) 2.39 -4.84 1.91"}, "doubts": ["Some of these results are doubtful; see the notes after them."], "notes_on_the_results": {"doubts": ["In rev-vdW-DF2 1 of 7 starts of Al(C2H5)3* didn't stay as they were. The lowest of those became Al(C2H5)2* + C2H5*, 0.31 eV above the given state, which may be short-lived.", "On PET-MAD 16 of 56 starts of Al(C2H5)3* broke up, so it may split where it reaches the slab, as most of those starts put it in a ready hole in the layer. Its state is only the lowest that stayed whole.", "In rev-vdW-DF2 4 of 5 starts of Al(C2H5)3* on the clean face didn't stay as they were. The lowest of those became Al(C2H5)2* + C2H5*, 0.38 eV below the given state, which may be short-lived."]}, "run_times": ["a search for a fragment's layers with the learned potential PET-MAD (80 atoms): 1,915 s on 16 vCPUs (AMD EPYC).", "anneals by molecular dynamics, and relaxations with a learned potential, and not DFT (68 atoms): 101 s on one shared H100.", "relaxations with a learned potential, and not DFT, 2 runs (68 to 90 atoms): 1 to 2 s each on one shared H100.", "rev-vdW-DF2 relaxation of a slab in our DFT code, 12 runs (68 to 90 atoms): 26 to 333 s each on 16 vCPUs (AMD EPYC, Intel Xeon).", "rev-vdW-DF2 single point on a slab in our DFT code, with a search for lower electronic states, 7 runs (68 to 90 atoms): 19 to 754 s each on 16 vCPUs (AMD EPYC, Intel Xeon).", "a search for a fragment's poses with the learned potential PET-MAD (86 atoms): 1,463 s on 16 vCPUs (AMD EPYC).", "a search for a fragment's poses among spectators with the learned potential PET-MAD (90 atoms): 917 s on 16 vCPUs (AMD EPYC).", "a search for spectators' places around a held fragment with the learned potential PET-MAD (90 atoms): 75 s on 16 vCPUs (Intel Xeon).", "r²SCAN+rVV10 single point on a slab in our DFT code, with a search for lower electronic states, 4 runs (68 to 90 atoms): 157 to 684 s each on 16 vCPUs (Intel Xeon).", "optB88-vdW single point on a slab in our DFT code, with a search for lower electronic states, 4 runs (68 to 90 atoms): 39 to 91 s each on 16 vCPUs (AMD EPYC, Intel Xeon).", "RPBE single point on a slab in our DFT code, with a search for lower electronic states, 4 runs (68 to 90 atoms): 22 to 67 s each on 16 vCPUs (AMD EPYC, Intel Xeon).", "rev-vdW-DF2 force constants of an adsorbate by finite differences in our DFT code, 4 runs (90 atoms): 333 to 1,053 s each on 16 vCPUs (AMD EPYC, Intel Xeon).", "rev-vdW-DF2 relaxation with a molecule's height held in our DFT code, with the learned potential PET-MAD choosing the steps, 2 runs (90 atoms): 63 to 81 s each on 16 vCPUs (AMD EPYC)."]}